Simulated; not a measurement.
{"formula": "Bi5O7F", "space_group": "C2/m", "property": "orbital make-up of the electronic states", "method": {"name": "r²SCAN+rVV10, with Löwdin's projections of the states", "program": "our DFT code", "known_error": "In our tests on 61 crystals, our DFT code and VASP agreed within 0.05 eV on a centre and 1 point on a share nine times in ten, but another choice of orbitals often changes a share by 10 to 60% of itself, and typically moves a centre by 0.1 eV, or by 0.3 for an early metal's d and 0.7 for a metal's p."}, "notes": ["Our DFT code projects the states on free atoms' orbitals, made orthogonal by Löwdin's method, and our own script averages over energy, so counts and shares are approximate.", "A shell's centre is the mean energy of the middle 80% of its filled states, over all its element's atoms, and its marks are the means around their 10% and 90% points. Its count includes its share of the bonds, so a formally empty shell has one too.", "What a shell has below the lowest energy that is counted, as in the 2s bands of N, O and F, is left out, so its count can be short.", "Energies are from the valence-band top, and states are counted down to −12 eV, or −17 for Bi 6s. A shell may have gaps between its marks, so its centre is a mean and needn't be a level. Weight in a distant band can pull a mark far out, and the centre too.", "The shares of the highest filled and the lowest empty state are means over any states that are degenerate with them. Those within 0.3 eV can differ, since a flatter band nearby can outweigh that state.", "The rest of the states lies in shells that aren't named, such as most elements' outer s, or in no orbital, as between the atoms.", "These states are calculated without spin–orbit coupling, which would split Bi 6p.", "The remaining notes are on the crystal's structure and ground state.", "Without spin–orbit coupling, a wide gap in r²SCAN+rVV10 of an oxide of Bi is typically within about 10% of the measured edge of absorption.", "With spin–orbit coupling a gap in r²SCAN+rVV10 is usually too narrow, so it needn't be nearer the real one than the gap without."], "structure": {"cell": {"a": 18.695, "b": 4.048, "c": 13.233, "beta": 117.39}, "sites": [["Bi", "4i", 0.0196, 0, 0.2698], ["Bi", "4i", 0.1095, 0, 0.071], ["Bi", "4i", 0.2139, 0, 0.8522], ["Bi", "4i", 0.2902, 0, 0.6444], ["Bi", "4i", 0.3991, 0, 0.4705], ["O", "4i", 0.0669, 0, 0.4501], ["O", "4i", 0.1258, 0, 0.2455], ["O", "4i", 0.1792, 0, 0.6779], ["O", "4i", 0.2308, 0, 0.085], ["O", "4i", 0.2807, 0, 0.4524], ["O", "4i", 0.333, 0, 0.8639], ["O", "4i", 0.4331, 0, 0.6604], ["F", "4i", 0.4646, 0, 0.0937]], "relaxed_in": "r²SCAN+rVV10", "starting_structure": "a calculated one from the Alexandria database"}, "values": {"filled_shells": {"Bi 6s": {"electrons_per_atom": 1.7, "centre_eV": -8.35, "lower_mark_eV": -10.3, "upper_mark_eV": -1.1}, "Bi 6p": {"electrons_per_atom": 1.4, "centre_eV": -3.53, "lower_mark_eV": -5.1, "upper_mark_eV": -1.2}, "O 2p": {"electrons_per_atom": 5.0, "centre_eV": -2.59, "lower_mark_eV": -5.9, "upper_mark_eV": -0.7}, "F 2p": {"electrons_per_atom": 5.7, "centre_eV": -2.37, "lower_mark_eV": -3.7, "upper_mark_eV": -1.4}}, "shares_within_0.3_eV_of_the_valence_band_top_percent": {"O 2p": 77, "Bi 6s": 14, "Bi 6p": 6, "the rest": 2}, "shares_within_0.3_eV_of_the_conduction_band_bottom_percent": {"Bi 6p": 66, "O 2p": 14, "Bi 6s": 5, "F 2p": 1, "the rest": 15}, "shares_of_the_highest_filled_state_percent": {"O 2p": 76, "Bi 6s": 14, "Bi 6p": 7, "F 2p": 1, "the rest": 2}, "shares_of_the_lowest_empty_state_percent": {"Bi 6p": 67, "O 2p": 11, "Bi 6s": 3, "F 2p": 1, "the rest": 18}}, "ground_state": {"method": "r²SCAN+rVV10", "program": "our DFT code", "energy_above_hull_meV_per_atom": 72, "magnetic_order": "none"}, "notes_on_the_results": {"notes": ["The remaining notes are on the crystal's structure and ground state.", "Another structure of this formula, one from the Materials Project in space group Ibca, lies 26 meV per atom below the crystal."]}, "run_times": {"this_property": ["Our DFT code, r²SCAN+rVV10 single point with density of states (26 atoms, 7×7×7 k-mesh, 14×14×14 k-mesh for the density of states): 11 min on 16 vCPUs (Intel Xeon)."]}}